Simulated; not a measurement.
{"formula": "LaAlMoO6", "space_group": "P312", "property": "Bader charges", "method": {"name": "r²SCAN, with Bader's analysis of the density", "program": "our DFT code", "known_error": "In our tests on over 100 crystals, our DFT code's and VASP's mean charges of an element differed by 0.01 e in the median, and by about 0.3 e at most, in perchlorates, where our DFT code's match a calculation with all the electrons."}, "notes": ["A Bader charge is not an oxidation state: in a salt it's usually smaller, and in an alloy it also counts how the atoms share the space.", "Our own script averages the atoms' charges, and gives any maximum of the density on a bond between two like atoms of a non-metal or metalloid to those atoms.", "The remaining notes are on the crystal's structure and ground state.", "The gap in r²SCAN is typically 20 to 30% too narrow, by our tests."], "values": {"mean_charges_e": {"La": 2.31, "Al": 2.59, "Mo": 2.9, "O": -1.3}, "mean_basin_volumes_Å3": {"La": 19.0, "Al": 3.1, "Mo": 8.3, "O": 14.0}}, "structure": {"cell": {"a": 5.056, "c": 5.174}, "sites": [["La", "1a", 0, 0, 0], ["Al", "1d", "1/3", "2/3", 0.5], ["Mo", "1f", "2/3", "1/3", 0.5], ["O", "6l", 0.0021, 0.3816, 0.7061]], "relaxed_in": "r²SCAN", "starting_structure": "a calculated one from the Alexandria database"}, "ground_state": {"method": "r²SCAN", "program": "our DFT code", "energy_above_hull_meV_per_atom": 69, "magnetic_order": "none"}, "run_times": {"this_property": ["Our DFT code, r²SCAN single point with Bader charges (9 atoms, 448 k-points): 12 s on 4 vCPUs (AMD EPYC)."]}}